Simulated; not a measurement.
{"formula": "Zn2Ga3Al2", "space_group": "Immm", "property": "relaxed structure and formation energy", "method": {"name": "r²SCAN", "program": "dft", "known_error": "On alloys and other crystals with few anions or none in our tests, it missed measured formation enthalpies by 0.05 eV per atom and volumes by 1.5% on average."}, "notes": ["A learned potential took the relaxation's first steps, and DFT finished it. No distortion of lower symmetry was looked for, except any that an order of spins or orbitals brings, so the crystal may be unstable against one.", "The hull is built from a list of measured and predicted phases of these elements, in the same method. Most of those were relaxed by a learned potential and then loosely by DFT, which in a few left the potential's cell as it was.", "The states at the Fermi level are averaged over about 0.1 eV.", "A label such as Ga1 counts that element's sites, in the structure's order.", "The formation energy is relative to hcp Zn, α-Ga and fcc Al.", "Our list of phases has no other structure of this formula, so none was compared."], "structure": {"cell": {"a": 3.864, "b": 4.139, "c": 15.038}, "sites": [["Zn", "4i", 0, 0, 0.397], ["Ga", "2b", 0, 0.5, 0.5], ["Ga", "4j", 0.5, 0, 0.2618], ["Al", "4i", 0, 0, 0.1203]], "relaxed_in": "r²SCAN", "before_relaxation": {"source": "a calculated one from the Alexandria database", "space_group": "C2/m", "cell": {"a": 15.753, "b": 3.927, "c": 4.173, "beta": 104.22}, "sites": [["Zn", "4i", 0.1058, 0, 0.6002], ["Ga", "2a", 0, 0, 0], ["Ga", "4i", 0.26, 0, 0.2607], ["Al", "4i", 0.3813, 0, 0.8829]]}}, "values": {"formation_energy_eV_per_atom": 0.1, "energy_above_hull_meV_per_atom": 100, "cohesive_energy_eV_per_atom": 2.56, "band_gap_eV": 0.0, "states_at_fermi_level_per_eV_per_atom": 0.3, "unenhanced_sommerfeld_coefficient_mJ_per_K2_per_mol_of_atoms": 0.7, "density_g_per_cm3": 5.44, "volume_Å3_per_atom": 17.18, "magnetic_order": "none", "dimensions_of_bonding": 3, "is_polar": false, "nearest_neighbours_Å": {"Zn–Ga": 2.58, "Ga–Al": 2.65}, "neighbours": {"Zn": "6 Ga (2 at 2.58, 2 at 2.81 and 2 at 3.16 Å), 4 Al at 2.84 Å and 1 Zn at 3.10 Å", "Ga1": "4 Zn at 2.58 Å and 4 Al at 2.65 Å", "Ga2": "4 Al (2 at 2.73 and 2 at 2.87 Å), 4 Zn (2 at 2.81 and 2 at 3.16 Å) and 4 Ga at 2.85 Å [cuboctahedron]", "Al": "6 Ga (2 at 2.65, 2 at 2.73 and 2 at 2.87 Å) and 4 Zn at 2.84 Å"}, "shortest_distances_of_other_pairs_Å": {"Al–Al": 3.62}, "lowest_mixture_of_other_formulas": [{"formula": "Ga", "share_of_atoms": 0.429}, {"formula": "Al", "share_of_atoms": 0.286}, {"formula": "Zn", "share_of_atoms": 0.286}], "energy_above_that_mixture_meV_per_atom": 100}, "notes_on_the_results": {"notes": ["The crystal's relaxation began in space group C2/m with 7 atoms in the primitive cell, and ended within 0.03 Å of the higher symmetry of space group Immm.", "No moments survive from a start with parallel spins."]}, "run_times": {"relaxation_and_ground_state": ["The learned potential PET-MAD, first guess at the structure, which DFT may not use (7 atoms): 19 s on 4 vCPUs (AMD EPYC).", "r²SCAN single point, 3 runs (7 atoms): from 5 s (280 k-points, light settings) to 16 s (280 k-points, spin-polarised, light settings) on 4 vCPUs (AMD EPYC), summing to 33 s.", "r²SCAN relaxation, 2 runs (7 atoms): 90 s (320 k-points, 14 steps) and 90 s (800 k-points, 8 steps) on 16 vCPUs (AMD EPYC).", "r²SCAN single point with band energies (7 atoms, 384 k-points, bands at 477 k-points): 14 s on 16 vCPUs (Intel Xeon).", "Together these used 55 vCPU-minutes."]}}